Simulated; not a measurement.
{"material": "amorphous B₀.₇Ga₀.₃O₁.₂₉N₀.₁₄ on GaAs", "family": "amorphous insulators on silicon, germanium and other cubic channels", "design": {"channel": "GaAs", "host": "B", "guest": "Ga", "share": 0.3, "nitrogen": 0.1}, "what": "one periodic stack of amorphous B₀.₇Ga₀.₃O₁.₂₉N₀.₁₄ and GaAs(001), with two interfaces", "formula": "Ga69As40B48N11O99", "method": "A stack is periodic, with two abrupt interfaces on GaAs(001), and has no native oxide, interlayer, hydrogen or fixed charge. Both of the channel's faces end in Ga. The insulator has just enough extra anions to take the electrons of the faces' cut bonds. The insulator was melted and quenched between the faces by the learned potential PET-MAD, with every mass set to 25 u, under restraints that keep the channel whole, its back bonds free of anions, the anions apart and the film unpolarised. Then r²SCAN relaxed it for up to about eight steps at one k-point, with the channel's inner planes held, and lined up the two sides by the potentials at their atoms. The insulator's edges are medians over 6 cells of the glass alone, which PET-MAD quenched and r²SCAN relaxed. They are from PBE0 with 1/ε∞ of exact exchange, in one snapshot of PET-MAD's zero-point and 300 K vibrations. The channel's edges are HSE06's at r²SCAN's lattice, with the valence edge raised as spin–orbit coupling raises r²SCAN's. The code is our DFT code, but for the channel's lattice and spin–orbit shift and the glass's ε∞, which are VASP's.", "check_against_measurements": {"summary": "This method failed its check, against internal photoemission from one group on 12 channels and photoemission from seven groups on silicon. Between channels, a change in the insulator's conduction edge over the channel's valence edge was 0.68 eV off (root mean square), where 0.5 was allowed and predicting no change gives 0.70. A change of insulator was 0.69 eV off for electrons, against 0.64, and 0.87 for holes, against 0.92. Without silica, both were about twice as far off as predicting no change. Against internal photoemission, the conduction edges of insulators other than silica lay 0.5 eV too low on silicon, on average, and 0.5 eV too high on germanium. Barriers for holes were 0.7 eV too high on average, and Al₂O₃'s and HfO₂'s on silicon 0.9 to 2.3 eV too high. Nine of the alloy channels weren't compared, SiGe among them. The channel's gap, which the barrier for electrons subtracts, is unchecked, as are the density, the permittivity and the bonds.", "properties": {}}, "caveats": ["The potential feels no long-range field, and it sets where the ions near the interface end up, and so the interface's dipole. Melting eight pairs again in r²SCAN moved their mean barriers by up to 0.7 eV, and the standard errors leave that out.", "A stack has a gap if r²SCAN gives it over 0.3 eV at its one k-point. The others are averaged in, and the mean is unsound if they are the majority.", "By our own rule, a cell is partly crystallised if its cations' strongest Bragg peak is over half a perfect crystal's. Glassy ones have 0.15 to 0.4 of it, and some lie between.", "The hybrid's gaps of these glasses can miss those of real films by about 2 eV either way. Silica's is 9.9 eV against a measured 8.9 (Afanas'ev and Stesmans, 2000)."], "this_stack": {"electron_barrier_ev": 3.01, "hole_barrier_ev": 2.909, "r2scan_gap_at_one_k_point_ev": 0.118}, "mean_of_all_stacks": {"electron_barrier_ev": 2.097, "hole_barrier_ev": 3.828, "percent_with_a_gap": 80.0}, "partly_crystallised": false, "strongest_bragg_peak_of_the_cations": 0.134, "mean_atom_of_the_channel_faces": {"bonds_to_insulator_anions": 2.062, "bonds_to_insulator_cations": 0.062, "bonds_along_the_face": 0.0, "share_with_under_four_bonds": 0.062}, "largest_force_left_ev_angstrom": 0.044, "quench_ps": 13.8, "structure_from_learned_potential": {"lattice_angstrom": [[11.336, 0.0, 0.0], [0.0, 11.336, 0.0], [0.0, 0.0, 35.423]], "sites_fractional": [["Ga", 0.9762, 0.9826, 0.4022], ["Ga", 0.273, 0.2855, 0.397], ["Ga", 0.001, 0.4948, 0.4002], ["Ga", 0.3004, 0.8006, 0.3988], ["Ga", 0.5185, 0.0189, 0.3971], ["Ga", 0.7103, 0.2254, 0.4108], ["Ga", 0.4853, 0.4998, 0.4033], ["Ga", 0.7725, 0.7797, 0.4005], ["As", 0.1239, 0.3771, 0.3578], ["As", 0.3788, 0.1364, 0.3597], ["As", 0.131, 0.8824, 0.3628], ["As", 0.385, 0.6386, 0.3604], ["As", 0.6252, 0.3775, 0.3657], ["As", 0.8642, 0.1297, 0.3647], ["As", 0.6354, 0.8864, 0.3581], ["As", 0.8811, 0.6309, 0.3622], ["Ga", 0.9949, 0.2467, 0.3218], ["Ga", 0.2502, 0.006, 0.3209], ["Ga", 0.0076, 0.7513, 0.3219], ["Ga", 0.2539, 0.5078, 0.3208], ["Ga", 0.5065, 0.2579, 0.3208], ["Ga", 0.7564, 0.0086, 0.3197], ["Ga", 0.5094, 0.7579, 0.32], ["Ga", 0.7532, 0.5036, 0.3233], ["As", 0.125, 0.125, 0.28], ["As", 0.375, 0.375, 0.28], ["As", 0.125, 0.625, 0.28], ["As", 0.375, 0.875, 0.28], ["As", 0.625, 0.125, 0.28], ["As", 0.875, 0.375, 0.28], ["As", 0.625, 0.625, 0.28], ["As", 0.875, 0.875, 0.28], ["Ga", 0.0, 0.0, 0.24], ["Ga", 0.25, 0.25, 0.24], ["Ga", 0.0, 0.5, 0.24], ["Ga", 0.25, 0.75, 0.24], ["Ga", 0.5, 0.0, 0.24], ["Ga", 0.75, 0.25, 0.24], ["Ga", 0.5, 0.5, 0.24], ["Ga", 0.75, 0.75, 0.24], ["As", 0.125, 0.375, 0.2], ["As", 0.375, 0.125, 0.2], ["As", 0.125, 0.875, 0.2], ["As", 0.375, 0.625, 0.2], ["As", 0.625, 0.375, 0.2], ["As", 0.875, 0.125, 0.2], ["As", 0.625, 0.875, 0.2], ["As", 0.875, 0.625, 0.2], ["Ga", 0.0, 0.25, 0.16], ["Ga", 0.25, 0.0, 0.16], ["Ga", 0.0, 0.75, 0.16], ["Ga", 0.25, 0.5, 0.16], ["Ga", 0.5, 0.25, 0.16], ["Ga", 0.75, 0.0, 0.16], ["Ga", 0.5, 0.75, 0.16], ["Ga", 0.75, 0.5, 0.16], ["As", 0.125, 0.125, 0.12], ["As", 0.375, 0.375, 0.12], ["As", 0.125, 0.625, 0.12], ["As", 0.375, 0.875, 0.12], ["As", 0.625, 0.125, 0.12], ["As", 0.875, 0.375, 0.12], ["As", 0.625, 0.625, 0.12], ["As", 0.875, 0.875, 0.12], ["Ga", 0.0049, 0.9996, 0.0801], ["Ga", 0.2466, 0.2548, 0.0779], ["Ga", 0.0066, 0.4923, 0.08], ["Ga", 0.2583, 0.7443, 0.0798], ["Ga", 0.5034, 0.9951, 0.0818], ["Ga", 0.7534, 0.2501, 0.0796], ["Ga", 0.5019, 0.4938, 0.0794], ["Ga", 0.7573, 0.7458, 0.0826], ["As", 0.1313, 0.3888, 0.0359], ["As", 0.3808, 0.1214, 0.0434], ["As", 0.1402, 0.8808, 0.0397], ["As", 0.3863, 0.6236, 0.0393], ["As", 0.6287, 0.3729, 0.0388], ["As", 0.9005, 0.1434, 0.0414], ["As", 0.6426, 0.8767, 0.0458], ["As", 0.8798, 0.6227, 0.0411], ["Ga", 0.9965, 0.2834, 0.993], ["Ga", 0.2581, 0.0177, 0.9987], ["Ga", 0.0376, 0.7243, 0.01], ["Ga", 0.2582, 0.5259, 0.9916], ["Ga", 0.5212, 0.2211, 0.0024], ["Ga", 0.7669, 0.0175, 0.0117], ["Ga", 0.533, 0.744, 0.0057], ["Ga", 0.7515, 0.5048, 0.0002], ["O", 0.4031, 0.5779, 0.6145], ["N", 0.8873, 0.4582, 0.7972], ["B", 0.2138, 0.7058, 0.948], ["O", 0.0973, 0.0202, 0.653], ["Ga", 0.0919, 0.1144, 0.8647], ["O", 0.7449, 0.0983, 0.611], ["O", 0.6424, 0.8341, 0.8785], ["N", 0.0202, 0.2272, 0.9442], ["O", 0.1001, 0.5583, 0.4338], ["O", 0.988, 0.0577, 0.8065], ["N", 0.4561, 0.6698, 0.5529], ["N", 0.3924, 0.8013, 0.4992], ["O", 0.6927, 0.7545, 0.7982], ["B", 0.4603, 0.7844, 0.5331], ["B", 0.0383, 0.1171, 0.6656], ["O", 0.6049, 0.2953, 0.7221], ["O", 0.1739, 0.313, 0.7462], ["O", 0.1939, 0.1914, 0.5095], ["O", 0.9312, 0.7254, 0.5801], ["O", 0.3523, 0.0793, 0.5375], ["O", 0.1353, 0.6496, 0.9755], ["B", 0.7986, 0.4797, 0.8255], ["O", 0.2523, 0.2237, 0.5722], ["Ga", 0.7308, 0.2344, 0.5131], ["B", 0.6377, 0.5551, 0.7129], ["O", 0.0509, 0.9658, 0.5889], ["N", 0.5857, 0.1323, 0.4308], ["O", 0.4627, 0.5132, 0.811], ["B", 0.6913, 0.7345, 0.6815], ["O", 0.136, 0.1066, 0.9828], ["O", 0.0444, 0.3838, 0.5414], ["Ga", 0.5171, 0.0499, 0.5418], ["B", 0.2142, 0.2684, 0.4801], ["O", 0.3467, 0.2188, 0.6489], ["O", 0.2383, 0.0028, 0.4604], ["Ga", 0.169, 0.3635, 0.5761], ["B", 0.3298, 0.3352, 0.6552], ["O", 0.2453, 0.7831, 0.8313], ["B", 0.3058, 0.2402, 0.8379], ["O", 0.8958, 0.384, 0.4204], ["B", 0.1045, 0.1348, 0.9466], ["O", 0.5169, 0.7493, 0.6142], ["B", 0.4117, 0.4064, 0.8029], ["O", 0.2662, 0.4989, 0.5685], ["B", 0.8191, 0.8227, 0.664], ["Ga", 0.234, 0.5017, 0.4515], ["O", 0.7872, 0.786, 0.6999], ["O", 0.786, 0.4328, 0.6064], ["O", 0.6106, 0.6608, 0.6943], ["B", 0.547, 0.3468, 0.5129], ["B", 0.5949, 0.7246, 0.8815], ["O", 0.9024, 0.3319, 0.7411], ["O", 0.6199, 0.3251, 0.6255], ["O", 0.5002, 0.1012, 0.5952], ["Ga", 0.7702, 0.3522, 0.7084], ["O", 0.396, 0.1687, 0.8511], ["O", 0.8002, 0.3082, 0.6608], ["B", 0.5422, 0.1966, 0.7077], ["O", 0.437, 0.8464, 0.9816], ["O", 0.6352, 0.1085, 0.99], ["Ga", 0.0587, 0.4069, 0.7281], ["O", 0.8659, 0.1028, 0.7538], ["O", 0.4417, 0.363, 0.7668], ["B", 0.4589, 0.578, 0.8436], ["O", 0.4336, 0.2495, 0.9616], ["B", 0.9536, 0.2606, 0.9111], ["N", 0.571, 0.2307, 0.4976], ["O", 0.7309, 0.391, 0.8411], ["O", 0.0443, 0.4135, 0.6772], ["O", 0.8733, 0.8806, 0.4229], ["B", 0.3958, 0.3629, 0.9566], ["O", 0.6596, 0.691, 0.4234], ["N", 0.4263, 0.169, 0.7248], ["O", 0.1933, 0.2056, 0.8394], ["O", 0.4422, 0.3946, 0.5207], ["O", 0.8758, 0.3579, 0.9128], ["Ga", 0.3816, 0.9382, 0.4699], ["O", 0.2243, 0.382, 0.486], ["O", 0.3094, 0.5984, 0.4884], ["B", 0.5176, 0.1777, 0.8476], ["O", 0.3887, 0.5483, 0.8723], ["O", 0.031, 0.9812, 0.7444], ["O", 0.6347, 0.6413, 0.9818], ["O", 0.4166, 0.9077, 0.4188], ["O", 0.8712, 0.3856, 0.9805], ["B", 0.0388, 0.9712, 0.783], ["O", 0.9625, 0.1117, 0.6955], ["B", 0.2694, 0.1622, 0.538], ["B", 0.7347, 0.3563, 0.6315], ["O", 0.9804, 0.3292, 0.4795], ["Ga", 0.3248, 0.307, 0.7317], ["Ga", 0.5524, 0.9659, 0.8881], ["O", 0.3293, 0.3511, 0.8233], ["O", 0.4763, 0.4463, 0.9469], ["O", 0.7546, 0.9711, 0.9619], ["O", 0.8909, 0.2436, 0.8026], ["B", 0.7801, 0.6736, 0.8044], ["Ga", 0.3429, 0.1251, 0.6074], ["Ga", 0.3973, 0.8161, 0.8389], ["B", 0.1328, 0.9958, 0.6153], ["O", 0.2805, 0.3917, 0.9649], ["O", 0.964, 0.1999, 0.8784], ["O", 0.8766, 0.6675, 0.7813], ["O", 0.2857, 0.4025, 0.6238], ["B", 0.0425, 0.3413, 0.6482], ["O", 0.3428, 0.4208, 0.4189], ["N", 0.7555, 0.5177, 0.9467], ["Ga", 0.9128, 0.4167, 0.5777], ["O", 0.0204, 0.5473, 0.7499], ["B", 0.952, 0.0615, 0.7296], ["Ga", 0.1986, 0.8557, 0.6894], ["N", 0.545, 0.9877, 0.9399], ["O", 0.5073, 0.8535, 0.8028], ["B", 0.3686, 0.0695, 0.7164], ["N", 0.5272, 0.6907, 0.8455], ["B", 0.3227, 0.4992, 0.6039], ["O", 0.5591, 0.2764, 0.8293], ["B", 0.6483, 0.3468, 0.8171], ["B", 0.7382, 0.0409, 0.5784], ["B", 0.562, 0.392, 0.7515], ["O", 0.59, 0.0927, 0.8599], ["Ga", 0.3825, 0.5392, 0.5305], ["O", 0.6933, 0.088, 0.5446], ["O", 0.6507, 0.3845, 0.7803], ["B", 0.9103, 0.1352, 0.7883], ["O", 0.2498, 0.9971, 0.6084], ["O", 0.7245, 0.6787, 0.5658], ["Ga", 0.443, 0.5754, 0.9193], ["O", 0.7474, 0.5099, 0.7091], ["O", 0.7662, 0.5938, 0.8335], ["Ga", 0.9239, 0.876, 0.5985], ["O", 0.151, 0.9508, 0.8596], ["Ga", 0.2457, 0.9367, 0.9067], ["O", 0.7928, 0.2541, 0.4598], ["O", 0.5516, 0.5017, 0.7328], ["O", 0.6547, 0.399, 0.5259], ["O", 0.3309, 0.9893, 0.952], ["B", 0.8918, 0.3237, 0.4525], ["B", 0.1661, 0.8716, 0.83], ["B", 0.3255, 0.7171, 0.4778], ["O", 0.5441, 0.5387, 0.4497], ["B", 0.5524, 0.1369, 0.4696], ["O", 0.1482, 0.0756, 0.9151], ["O", 0.3421, 0.3904, 0.688], ["B", 0.4432, 0.9384, 0.9575], ["O", 0.1832, 0.804, 0.9304], ["Ga", 0.6433, 0.8065, 0.5886], ["Ga", 0.7047, 0.553, 0.5287], ["O", 0.7687, 0.9187, 0.5784], ["O", 0.0608, 0.0818, 0.4333], ["O", 0.5862, 0.1282, 0.6801], ["O", 0.5081, 0.0332, 0.4866], ["O", 0.913, 0.8719, 0.6499], ["O", 0.8671, 0.5504, 0.5468], ["N", 0.5917, 0.6496, 0.9138], ["B", 0.6454, 0.0215, 0.9605], ["B", 0.8471, 0.6584, 0.566], ["O", 0.0573, 0.2206, 0.647], ["O", 0.2206, 0.2112, 0.4446], ["O", 0.3922, 0.9095, 0.8816], ["O", 0.3138, 0.6377, 0.9475], ["O", 0.69, 0.6368, 0.487], ["B", 0.4588, 0.6684, 0.594], ["B", 0.9688, 0.3268, 0.5172], ["B", 0.8911, 0.3432, 0.7806], ["B", 0.9322, 0.5594, 0.775], ["B", 0.6645, 0.605, 0.9438], ["B", 0.8349, 0.4196, 0.9429], ["O", 0.1019, 0.8826, 0.7974], ["O", 0.2697, 0.7416, 0.4453], ["O", 0.5317, 0.8755, 0.5489], ["O", 0.8698, 0.2857, 0.5365], ["B", 0.1704, 0.0866, 0.4465], ["O", 0.0436, 0.39, 0.6107], ["Ga", 0.6099, 0.1668, 0.6306], ["O", 0.307, 0.98, 0.7113], ["B", 0.5827, 0.7667, 0.8133], ["B", 0.6325, 0.6218, 0.4532], ["O", 0.7161, 0.7809, 0.6439]]}, "structure_after_r2scan": {"lattice_angstrom": [[11.336, 0.0, 0.0], [0.0, 11.336, 0.0], [0.0, 0.0, 35.423]], "sites_fractional": [["Ga", 0.9693, 0.9738, 0.4015], ["Ga", 0.269, 0.2754, 0.3958], ["Ga", 0.9955, 0.4825, 0.3992], ["Ga", 0.2905, 0.7928, 0.3986], ["Ga", 0.5118, 0.0031, 0.3958], ["Ga", 0.7047, 0.212, 0.4087], ["Ga", 0.4799, 0.4905, 0.4035], ["Ga", 0.7681, 0.7667, 0.4003], ["As", 0.1221, 0.3695, 0.3562], ["As", 0.375, 0.1284, 0.3586], ["As", 0.1258, 0.8771, 0.3617], ["As", 0.3793, 0.6314, 0.3606], ["As", 0.6213, 0.3713, 0.3653], ["As", 0.8599, 0.1235, 0.3633], ["As", 0.6324, 0.8754, 0.357], ["As", 0.8795, 0.6224, 0.3611], ["Ga", 0.9909, 0.2415, 0.3214], ["Ga", 0.2462, 0.0011, 0.3207], ["Ga", 0.0032, 0.7479, 0.3217], ["Ga", 0.251, 0.5039, 0.3211], ["Ga", 0.5033, 0.2538, 0.3209], ["Ga", 0.7516, 0.0027, 0.3195], ["Ga", 0.5035, 0.7508, 0.3202], ["Ga", 0.7485, 0.4986, 0.3232], ["As", 0.125, 0.125, 0.28], ["As", 0.375, 0.375, 0.28], ["As", 0.125, 0.625, 0.28], ["As", 0.375, 0.875, 0.28], ["As", 0.625, 0.125, 0.28], ["As", 0.875, 0.375, 0.28], ["As", 0.625, 0.625, 0.28], ["As", 0.875, 0.875, 0.28], ["Ga", 0.0, 0.0, 0.24], ["Ga", 0.25, 0.25, 0.24], ["Ga", 0.0, 0.5, 0.24], ["Ga", 0.25, 0.75, 0.24], ["Ga", 0.5, 0.0, 0.24], ["Ga", 0.75, 0.25, 0.24], ["Ga", 0.5, 0.5, 0.24], ["Ga", 0.75, 0.75, 0.24], ["As", 0.125, 0.375, 0.2], ["As", 0.375, 0.125, 0.2], ["As", 0.125, 0.875, 0.2], ["As", 0.375, 0.625, 0.2], ["As", 0.625, 0.375, 0.2], ["As", 0.875, 0.125, 0.2], ["As", 0.625, 0.875, 0.2], ["As", 0.875, 0.625, 0.2], ["Ga", 0.0, 0.25, 0.16], ["Ga", 0.25, 0.0, 0.16], ["Ga", 0.0, 0.75, 0.16], ["Ga", 0.25, 0.5, 0.16], ["Ga", 0.5, 0.25, 0.16], ["Ga", 0.75, 0.0, 0.16], ["Ga", 0.5, 0.75, 0.16], ["Ga", 0.75, 0.5, 0.16], ["As", 0.125, 0.125, 0.12], ["As", 0.375, 0.375, 0.12], ["As", 0.125, 0.625, 0.12], ["As", 0.375, 0.875, 0.12], ["As", 0.625, 0.125, 0.12], ["As", 0.875, 0.375, 0.12], ["As", 0.625, 0.625, 0.12], ["As", 0.875, 0.875, 0.12], ["Ga", 0.001, 0.0023, 0.0793], ["Ga", 0.2442, 0.2559, 0.0775], ["Ga", 0.0037, 0.4947, 0.0797], ["Ga", 0.2559, 0.7458, 0.0792], ["Ga", 0.5006, 0.9971, 0.0812], ["Ga", 0.7502, 0.2517, 0.0788], ["Ga", 0.4987, 0.4957, 0.0786], ["Ga", 0.7545, 0.7484, 0.0823], ["As", 0.1241, 0.3867, 0.0352], ["As", 0.3739, 0.1203, 0.0423], ["As", 0.1354, 0.882, 0.0393], ["As", 0.3788, 0.6227, 0.0381], ["As", 0.6223, 0.3719, 0.0375], ["As", 0.8918, 0.1421, 0.0393], ["As", 0.6376, 0.8769, 0.0449], ["As", 0.8721, 0.6222, 0.0409], ["Ga", 0.9848, 0.2846, 0.9916], ["Ga", 0.248, 0.0188, 0.997], ["Ga", 0.0284, 0.7267, 0.0101], ["Ga", 0.2458, 0.5255, 0.9908], ["Ga", 0.5131, 0.2194, 0.0005], ["Ga", 0.756, 0.0172, 0.0084], ["Ga", 0.5232, 0.7473, 0.0049], ["Ga", 0.7417, 0.5085, 0.9992], ["O", 0.3968, 0.5525, 0.6094], ["N", 0.8463, 0.4331, 0.7958], ["B", 0.199, 0.7044, 0.9476], ["O", 0.0846, 0.02, 0.6487], ["Ga", 0.0637, 0.1068, 0.865], ["O", 0.7198, 0.0793, 0.6092], ["O", 0.608, 0.824, 0.8743], ["N", 0.0038, 0.2251, 0.943], ["O", 0.095, 0.547, 0.4319], ["O", 0.946, 0.0436, 0.7997], ["N", 0.446, 0.6525, 0.5491], ["N", 0.3781, 0.7895, 0.4971], ["O", 0.6506, 0.7262, 0.7961], ["B", 0.4469, 0.768, 0.5304], ["B", 0.0324, 0.1207, 0.6605], ["O", 0.5687, 0.2884, 0.7171], ["O", 0.1385, 0.29, 0.7404], ["O", 0.1755, 0.1732, 0.5059], ["O", 0.9098, 0.7117, 0.5861], ["O", 0.3349, 0.0571, 0.5311], ["O", 0.1247, 0.6484, 0.9763], ["B", 0.7573, 0.4537, 0.8241], ["O", 0.236, 0.1989, 0.5686], ["Ga", 0.7215, 0.2099, 0.5097], ["B", 0.6064, 0.5467, 0.7073], ["O", 0.0311, 0.9457, 0.5877], ["N", 0.5814, 0.1161, 0.4276], ["O", 0.4242, 0.4995, 0.81], ["B", 0.6611, 0.7333, 0.6795], ["O", 0.1251, 0.1084, 0.9816], ["O", 0.024, 0.3524, 0.5423], ["Ga", 0.4994, 0.028, 0.5399], ["B", 0.2008, 0.2545, 0.4782], ["O", 0.3295, 0.1964, 0.6459], ["O", 0.2284, 0.9905, 0.4541], ["Ga", 0.1587, 0.3429, 0.5743], ["B", 0.3105, 0.3126, 0.6513], ["O", 0.2069, 0.7743, 0.8316], ["B", 0.2623, 0.2293, 0.8321], ["O", 0.8919, 0.3702, 0.4174], ["B", 0.0896, 0.1339, 0.9456], ["O", 0.4994, 0.7308, 0.611], ["B", 0.3732, 0.396, 0.7985], ["O", 0.2593, 0.4747, 0.5631], ["B", 0.7875, 0.828, 0.6644], ["Ga", 0.2256, 0.4862, 0.4503], ["O", 0.7489, 0.7917, 0.6996], ["O", 0.7708, 0.3967, 0.5971], ["O", 0.5819, 0.6553, 0.69], ["B", 0.5447, 0.3351, 0.5079], ["B", 0.5647, 0.714, 0.8799], ["O", 0.862, 0.3193, 0.7373], ["O", 0.5984, 0.3066, 0.619], ["O", 0.4784, 0.0804, 0.5919], ["Ga", 0.7342, 0.3399, 0.7028], ["O", 0.351, 0.1577, 0.8465], ["O", 0.7756, 0.2944, 0.6561], ["B", 0.5104, 0.1853, 0.7045], ["O", 0.4252, 0.8569, 0.9844], ["O", 0.6231, 0.105, 0.9868], ["Ga", 0.0219, 0.3897, 0.727], ["O", 0.8401, 0.0868, 0.7435], ["O", 0.4035, 0.3615, 0.7613], ["B", 0.4312, 0.5538, 0.8447], ["O", 0.4143, 0.2487, 0.9621], ["B", 0.9317, 0.2554, 0.9106], ["N", 0.5673, 0.2212, 0.4917], ["O", 0.6858, 0.3648, 0.8378], ["O", 0.0125, 0.4075, 0.676], ["O", 0.8664, 0.8714, 0.4215], ["B", 0.3779, 0.3629, 0.9592], ["O", 0.6551, 0.6745, 0.421], ["N", 0.3967, 0.1555, 0.7224], ["O", 0.1494, 0.1948, 0.8334], ["O", 0.4387, 0.3818, 0.5148], ["O", 0.8552, 0.3532, 0.9121], ["Ga", 0.3689, 0.929, 0.4689], ["O", 0.2124, 0.3676, 0.485], ["O", 0.3009, 0.5862, 0.4849], ["B", 0.4723, 0.1643, 0.842], ["O", 0.3811, 0.5081, 0.8755], ["O", 0.0236, 0.99, 0.7389], ["O", 0.6265, 0.6474, 0.9804], ["O", 0.41, 0.894, 0.4175], ["O", 0.8621, 0.3906, 0.9794], ["B", 0.0199, 0.9744, 0.7779], ["O", 0.9556, 0.1207, 0.69], ["B", 0.2518, 0.1396, 0.5341], ["B", 0.7147, 0.3333, 0.6249], ["O", 0.9681, 0.3211, 0.4784], ["Ga", 0.2911, 0.2904, 0.7281], ["Ga", 0.5223, 0.9575, 0.8853], ["O", 0.286, 0.3376, 0.816], ["O", 0.4603, 0.4515, 0.9565], ["O", 0.7402, 0.9659, 0.9589], ["O", 0.8297, 0.2174, 0.7958], ["B", 0.739, 0.6475, 0.8034], ["Ga", 0.323, 0.1015, 0.6053], ["Ga", 0.3613, 0.7971, 0.8388], ["B", 0.1161, 0.9797, 0.6124], ["O", 0.2604, 0.3924, 0.9623], ["O", 0.9354, 0.1911, 0.8783], ["O", 0.8369, 0.6429, 0.7808], ["O", 0.2783, 0.3779, 0.6179], ["B", 0.0328, 0.3434, 0.646], ["O", 0.3385, 0.409, 0.4177], ["N", 0.7419, 0.5183, 0.9455], ["Ga", 0.9124, 0.4152, 0.5781], ["O", 0.9858, 0.5263, 0.7511], ["B", 0.9389, 0.0625, 0.7226], ["Ga", 0.1539, 0.8427, 0.7021], ["N", 0.5289, 0.983, 0.9372], ["O", 0.4656, 0.8259, 0.8], ["B", 0.3437, 0.051, 0.7168], ["N", 0.4895, 0.6722, 0.846], ["B", 0.3164, 0.4748, 0.5983], ["O", 0.5122, 0.2579, 0.8206], ["B", 0.605, 0.3285, 0.8119], ["B", 0.7166, 0.0241, 0.5763], ["B", 0.5261, 0.3863, 0.7468], ["O", 0.5467, 0.0824, 0.8551], ["Ga", 0.3757, 0.5222, 0.5261], ["O", 0.6699, 0.0699, 0.5426], ["O", 0.612, 0.3755, 0.7761], ["B", 0.8666, 0.1149, 0.7804], ["O", 0.232, 0.9731, 0.6039], ["O", 0.7105, 0.6631, 0.5644], ["Ga", 0.429, 0.5623, 0.921], ["O", 0.7129, 0.4976, 0.7007], ["O", 0.7251, 0.5678, 0.8325], ["Ga", 0.9011, 0.8664, 0.6005], ["O", 0.1179, 0.9453, 0.8585], ["Ga", 0.2222, 0.9323, 0.9058], ["O", 0.7887, 0.2367, 0.4552], ["O", 0.5208, 0.4964, 0.7283], ["O", 0.6525, 0.3844, 0.5217], ["O", 0.3149, 0.9853, 0.9498], ["B", 0.8855, 0.3098, 0.4499], ["B", 0.1378, 0.8705, 0.8283], ["B", 0.3105, 0.7065, 0.4756], ["O", 0.5408, 0.5268, 0.4496], ["B", 0.5455, 0.1238, 0.4662], ["O", 0.1305, 0.0733, 0.9139], ["O", 0.3108, 0.3706, 0.6837], ["B", 0.4283, 0.9391, 0.9566], ["O", 0.1619, 0.8012, 0.9303], ["Ga", 0.627, 0.7911, 0.587], ["Ga", 0.7002, 0.537, 0.527], ["O", 0.7521, 0.9032, 0.5759], ["O", 0.0475, 0.0767, 0.4323], ["O", 0.558, 0.1169, 0.6774], ["O", 0.4989, 0.022, 0.4838], ["O", 0.8829, 0.8786, 0.6517], ["O", 0.8623, 0.5431, 0.5474], ["N", 0.5727, 0.6428, 0.9129], ["B", 0.6309, 0.0157, 0.9574], ["B", 0.8328, 0.6468, 0.5677], ["O", 0.0568, 0.2241, 0.6417], ["O", 0.2114, 0.201, 0.4421], ["O", 0.363, 0.8992, 0.8795], ["O", 0.3004, 0.639, 0.9459], ["O", 0.6956, 0.6204, 0.4845], ["B", 0.4474, 0.6482, 0.5901], ["B", 0.9531, 0.2954, 0.5156], ["B", 0.8432, 0.3223, 0.7767], ["B", 0.8944, 0.5358, 0.7751], ["B", 0.6506, 0.6057, 0.9427], ["B", 0.8207, 0.4194, 0.9421], ["O", 0.0932, 0.8942, 0.7927], ["O", 0.2509, 0.7348, 0.4441], ["O", 0.5177, 0.8584, 0.5465], ["O", 0.8626, 0.235, 0.5313], ["B", 0.1598, 0.0781, 0.4436], ["O", 0.0431, 0.4014, 0.6099], ["Ga", 0.5848, 0.1498, 0.6278], ["O", 0.287, 0.9577, 0.7134], ["B", 0.5418, 0.7421, 0.8116], ["B", 0.6319, 0.6074, 0.452], ["O", 0.6913, 0.7802, 0.6421]]}, "definitions": "The barrier for holes is the channel's valence edge less the insulator's, and that for electrons is the insulator's conduction edge less the channel's. By our own rule, the glass's valence edge passes over one filled level for every 20 anions, which in oxides usually puts it 0.2 to 0.7 eV under the highest, and with nitrogen can put it further. Its conduction edge passes over up to as many empty levels that are spread over fewer than ten atoms.", "run_times": ["r²SCAN and HSE06 on the channel's crystal in our DFT code (8 atoms): 46 s on 16 vCPUs (Intel Xeon).", "melt, quench and vibrations of the glass with PET-MAD, 6 runs (131 atoms): 2,959 to 3,102 s each on 4 vCPUs (AMD EPYC).", "r²SCAN relaxation of the glass in our DFT code, 6 runs (131 atoms): 230 to 887 s each on 16 vCPUs (AMD EPYC, Intel Xeon).", "levels of the glass in our DFT code, once with HSE06 and twice with dielectric-dependent PBE0, 6 runs (131 atoms): 366 to 806 s each on 16 vCPUs (AMD EPYC, Intel Xeon).", "melt and quench of the insulator on the channel with PET-MAD, 10 runs (267 atoms): 1,077 to 2,590 s each on 16 vCPUs (AMD EPYC).", "r²SCAN relaxation of the stack in our DFT code, 10 runs (267 atoms): 258 to 478 s each on 16 vCPUs (AMD EPYC, Intel Xeon)."]}